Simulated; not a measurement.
{"film": "amorphous In–Ga–Zn oxide (In:Ga:Zn = 4:1:1)", "defect": "an oxygen vacancy", "method": "Plane-wave PAW DFT in VASP 6.6.1, with the potentials In_d, Ga_d_GW, Zn, O and H, at 450 eV, in a periodic amorphous cell of about 72 metal atoms, made self-consistent at the one k-point (¼, ¼, ¼). Each run begins with a rough one in PBEsol, which in a charged cell gives a BRMIX warning, as it starts from neutral atoms. Every run is a single point at a structure that r²SCAN relaxed in our DFT code, in a cell that a learned potential had quenched. A defect's structure is a minimum from a search about one site. It needn't be the lowest there, nor its charge the stable one. The cell has one defect for about 100 O, and a uniform background cancels any charge. Its O are matched to the perfect film's by the least movement, which also names any vacant site, and a distance from the defect is from the nearest of that site and its H. r²SCAN and LAK are meta-GGAs, and HSE06 is a screened hybrid. A shift is a core electron's binding energy, as XPS sees it, less its element's mean in the perfect cell. An initial-state shift has no hole, and is that of the depth of r²SCAN's 1s level, for the metals too. A shift with the hole comes from the cost in total energy of taking an electron from one atom's O 1s, In 3d, Ga 2p or Zn 2p shell and out of the cell, while the valence electrons relax, without spin, and the atoms and the other core electrons are held. That cost less the 1s level's depth is set against its mean over eight O, or two atoms of that metal, drawn at random from the perfect cell, and the difference is added to the initial-state shift. A defect's cell is aligned with the perfect one on the levels of the half of the atoms that lie furthest from the defect. The atoms described are any hydroxyl's O, the nearest metal to any H on metal and, where electrons are trapped, the nearby metal or pair of metals whose spheres gain most s electrons in r²SCAN. Beside an H, those must also match the metals that hold the electrons in our DFT code. If that leaves no O or no metal, the most changed one is added, which is that within 4 Å whose 1s level the defect moves most, up or down. In, Ga and Zn count as bonded to O within 2.65, 2.35 and 2.5 Å, and to H within 2.45, 2.2 and 2.25, and H to O within 1.3.", "film's_making": "The film is modelled by 7 cubic, periodic and stoichiometric cells of 174 atoms, with no surface and no hydrogen of their own. A learned potential cooled each from a melt, at 10 K/ps from 1,900 to 700 K, at no pressure. 1 more of this film's cells was dropped for beginning to crystallise. r²SCAN relaxed the cells to zero pressure, though a cube keeps a shear stress of about 1 GPa, and aged them: it put a vacancy (neutral, and +2) or a proton at each O, or a hydride beside each metal atom, relaxed, undid that and relaxed again, and kept any form that was over 0.04 eV lower with no O–O or metal–metal bond. A wider search can still find lower ones. A sputtered or ALD film isn't made so, and its structure may differ.", "known_errors": "An initial-state shift can have the wrong sign beside a defect: in our first 450 or so defects, r²SCAN's hole added 0.4 to 1.0 eV at a hydroxyl, and took 0.3 to 1.0 eV from a metal with trapped electrons, 0.2 ± 0.1 from a hydride's metal and 0.1 ± 0.2 from an O beside a vacancy. Beside a charged defect that was alone, with no free carriers, the shifts would be roughly 0.2 eV higher for each positive charge and lower for each negative one, which can be 100% of them, and that isn't added. The few drawn atoms leave the zero of the shifts with a hole unsure by about 0.04 eV, or 8% of a shift of 0.5 eV. In five defects' cells, a cutoff of 600 eV or four k-points moved r²SCAN's shifts by at most 0.01 eV, or 2% of their mean size. Between gases, such shifts were within about 5% of those of PySCF with all electrons, though each metal had only two or three gases. No larger cell was tried, and no second code has repeated a film.", "lab_check": "Against hydroxyls' measured O 1s shifts in eight crystalline hydroxides and oxyhydroxides, r²SCAN's were 14% (0.16 eV) off on average, mostly too small, which passes our bar of 25%. LAK's and HSE06's were 12% off. In amorphous InGaZnO₄, ZnGa₂O₄ and ZnAl₂O₄, seven separations of O 1s from a metal's line, less the same in that metal's own oxide, were 92% (0.23 eV) off in r²SCAN, which misses that bar, though the sources themselves scatter by 0.1 to 0.3 eV. The shifts of metal–metal bonds in GaSe and InSe had the right sign and were 33% too small, but are too few for a test. No shift at a vacancy or a hydride was checked.", "series": "XPS shifts: oxygen vacancies in amorphous In–Ga–Zn oxide (In:Ga:Zn = 4:1:1)", "cell": {"name": "cell 2, site 167", "atoms_with_no_defect": "In48 Ga12 Zn12 O102", "side_Å": 13.23, "film's_density_g/cm³": 6.37}, "charge": "0", "metals_about_the_vacant_site_in_the_perfect_film": "In2Ga", "atoms_within_4_Å_of_the_defect_or_described_below,_by_their_numbers_in_this_cell,_xyz_in_Å": "the vacant site: 0.00 0.00 0.00; In 5: -0.90 -1.08 -0.82; In 29: 1.20 0.99 -0.96; O 134: -2.35 -0.01 0.50; O 125: 0.69 -2.50 0.32; O 88: -0.81 2.65 0.35; Ga 56: -1.96 1.63 1.26; O 105: 2.76 0.43 0.69; In 21: 2.50 -1.62 1.15; O 89: 0.89 1.88 2.49; O 155: 0.10 2.21 -2.50; O 152: -2.43 -0.20 -2.34; O 94: 2.51 0.00 -2.39; O 117: 1.90 2.89 -0.50; O 127: 1.63 -1.01 2.95; O 116: -0.16 -2.64 -2.38; O 145: -1.85 1.21 3.00; O 78: -2.58 -2.65 -0.95; In 4: 0.89 3.59 1.30; In 42: 2.61 0.88 2.87; In 33: 1.72 -3.23 -1.56", "about_this_form": ["In r²SCAN this form's highest filled level lies 0.3 to 0.7 eV under the conduction edge. ", "The film doesn't go back once this defect is undone, so its changes include a lasting rearrangement."], "atoms": [{"line": "O 1s of atom 125", "is": "the most changed O within 4 Å", "neighbours_(and_how_many_O_each_metal_has)": "In at 2.09 Å (5 O), In at 2.18 Å (5 O), In at 2.27 Å (5 O), In at 2.41 Å (5 O)", "from_the_defect_Å": 2.61, "in_the_perfect_film": "In at 2.04 Å (5 O), In at 2.08 Å (5 O), In at 2.11 Å (5 O)", "moved_from_there_Å": 0.37, "initial-state_shift_in_r²SCAN_eV": 0.47, "of_which_the_change_from_the_perfect_film_eV": 0.6, "shift_with_the_hole_eV": {"r²SCAN": 0.06, "LAK": 0.05, "HSE06": 0.06}}, {"line": "In 3d of atom 5", "is": "a metal with a share of the trapped electrons", "neighbours": "O at 2.23, 2.31, 2.33, 2.33 and 2.41 Å; nearest metal In at 2.94 Å", "from_the_defect_Å": 1.62, "in_the_perfect_film": "O at 2.12, 2.19, 2.20, 2.27, 2.31 and 2.31 Å; nearest metal Ga at 3.12 Å", "moved_from_there_Å": 0.64, "s_electrons_gained_in_r²SCAN": 0.14, "initial-state_shift_in_r²SCAN_eV": 0.63, "of_which_the_change_from_the_perfect_film_eV": 0.27, "shift_with_the_hole_eV": {"r²SCAN": 0.0, "LAK": 0.02, "HSE06": -0.04}}, {"line": "In 3d of atom 29", "is": "a metal with a share of the trapped electrons", "neighbours": "O at 2.09, 2.18, 2.25 and 2.35 Å; nearest metal In at 2.94 Å", "from_the_defect_Å": 1.82, "in_the_perfect_film": "O at 2.05, 2.07, 2.09, 2.21 and 2.31 Å; nearest metal Ga at 3.26 Å", "moved_from_there_Å": 0.27, "s_electrons_gained_in_r²SCAN": 0.08, "initial-state_shift_in_r²SCAN_eV": 0.02, "of_which_the_change_from_the_perfect_film_eV": 0.18, "shift_with_the_hole_eV": {"r²SCAN": -0.59, "LAK": -0.64, "HSE06": -0.64}}], "other_atoms_within_4_Å": {"columns": "the atom (and its neighbours), its distance from the defect in Å, its initial-state shift in r²SCAN, and the change in that from the perfect film, in eV", "rows": ["O 134 (In3Ga) 2.41 0.31 0.37", "O 88 (In2Ga) 2.79 0.05 0.33", "Ga 56 (4 O, was 5 O) 2.85 0.18 0.34", "O 105 (In3Zn) 2.88 -0.11 -0.23", "In 21 (5 O) 3.19 -0.04 0.10", "O 89 (In2Ga, was In2Ga2) 3.24 -0.58 -0.51", "O 155 (In4) 3.33 -0.37 -0.10", "O 152 (In3Ga, was In2Ga) 3.38 0.30 0.16", "O 94 (In2Ga) 3.47 -0.30 -0.35", "O 117 (In3) 3.50 -0.66 -0.19", "O 127 (In2Ga) 3.51 -0.46 -0.13", "O 116 (In4) 3.56 0.57 -0.11", "O 145 (Ga2Zn, was InGa2Zn) 3.73 0.00 0.12", "O 78 (In3Ga, was In2GaZn) 3.82 0.23 0.24", "In 4 (6 O) 3.92 -0.47 -0.10", "In 42 (5 O) 3.98 -0.01 -0.14", "In 33 (5 O) 3.98 0.45 0.15"]}, "initial-state_shifts_in_r²SCAN_of_the_cell's_101_O": {"mean_change_from_the_perfect_film_of_the_13_within_4_Å_eV": 0.02, "greatest_eV": {"here": 1.12, "at_the_same_sites_in_the_perfect_film": 0.87}, "number_over_+0.8_eV": {"here": 2, "at_the_same_sites_in_the_perfect_film": 1}}, "mean_seconds_for_one_hole_on_16_vCPUs,_with_the_last_two_starting_from_r²SCAN's_orbitals": {"the start in PBEsol": 383, "r²SCAN": 409, "LAK": 505, "HSE06": 2881}, "run_times": ["r²SCAN ground state, with core levels and field gradients, in VASP, 2 runs (173 to 174 atoms): 590 to 924 s each on 16 vCPUs (AMD EPYC).", "single points with a core hole in r²SCAN, then LAK, then HSE06, in VASP, 3 runs (173 atoms): 2,307 to 5,307 s each on 16 vCPUs (AMD EPYC, Intel Xeon).", "LAK ground state, with core levels and field gradients, in VASP (173 atoms): 655 s on 16 vCPUs (AMD EPYC).", "HSE06 ground state, with core levels and field gradients, in VASP (173 atoms): 4,240 s on 16 vCPUs (AMD EPYC)."]}